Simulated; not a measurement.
{"formula": "Ag3NpCl8", "space_group": "R-3m", "property": "magnetic ground state among collinear orders", "method": {"name": "r²SCAN+rVV10", "program": "dft", "known_error": "On compounds of Ce, Yb and the actinides in our tests, it told rightly whether a magnet has a net moment or is an antiferromagnet in 29 of 41, and gave moments to 30 of 43 that have no magnetic order."}, "notes": ["The moments are spins alone, and a site's is that within a sphere whose radius is about 0.4 of its atom's shortest bond.", "A label such as Cl1 counts that element's sites, in the structure's order.", "The values with spin–orbit coupling rest on a further run, with no atom moved and the spins started along c. All the others leave it out. A small change in an actinide's spin doesn't show that the coupling matters little.", "A partly filled 5f shell has several states in r²SCAN, and a calculation can end in one that is up to 0.1 eV per atom above the lowest, with another gap and another ranking of the magnetic orders.", "The moments on neptunium are the spins alone, without the orbital moment, which opposes the spin and is usually as large or larger. The real moments on neptunium, and their order, may be quite different, or they may vanish.", "Without a U, r²SCAN+rVV10 can turn an insulating oxide or halide with moments into a metal.", "r²SCAN+rVV10 can give a metal moments that are too large, or that the real one lacks, and can choose the wrong order."], "caution": "Some of these results are doubtful; see the notes after them.", "structure": {"cell": {"a": 7.829, "c": 17.164}, "sites": [["Ag", "9d", 0.5, 0, 0.5], ["Np", "3b", 0, 0, 0.5], ["Cl", "6c", 0, 0, 0.2334], ["Cl", "18h", 0.1559, 0.8441, 0.5894]], "relaxed_in": "r²SCAN+rVV10", "starting_structure": "a calculated one from the Alexandria database"}, "values": {"magnetic_order": "antiferromagnetic", "kind_of_order_is_decided_in_this_method": false, "net_moment_μB_per_formula_unit": 0.0, "site_moments_μB": {"Ag": [0.16, -0.16, 0.0], "Np": [2.83, -2.83], "Cl1": [0.15, -0.15, 0.06, -0.06], "Cl2": [0.05, -0.05]}, "with_spin_orbit": {"sizes_of_spin_moments_μB": {"Ag": {"from": 0.0, "to": 0.16}, "Np": 2.67}}, "without_it_on_the_same_k_points": {"sizes_of_spin_moments_μB": {"Ag": {"from": 0.0, "to": 0.17}, "Np": 2.83}}, "list_of_orders": [{"order": "the ground state's order (spins opposed in 1/6 of the Np–Np pairs at 7.31 Å)", "energy_meV_per_magnetic_atom": -3.1}, {"order": "parallel spins", "energy_meV_per_magnetic_atom": 0}, {"order": "spins opposed in all of the Np–Np pairs at 7.31 Å", "energy_meV_per_magnetic_atom": 10.3}, {"order": "parallel spins with another filling of the orbitals", "energy_meV_per_magnetic_atom": 180}]}, "ground_state": {"method": "r²SCAN+rVV10", "program": "dft", "energy_above_hull_meV_per_atom": 26}, "notes_on_the_results": {"notes": ["By their coarse meshes of k-points, the list's energies can be several meV off.", "The magnetic order is undecided, since the orders that were compared may have ended in different structures or states. The values are for the one that ends lowest. Spins are opposed in 1/6 of the Np–Np pairs at 7.29 Å and in 1/3 at 7.83 Å. The spins form (101) layers 6.3 Å apart, two up and two down. With its spins parallel, the net moment is 2.00 μB per formula unit, which counts the spin outside the spheres too.", "This is the lowest state found from 15 collinear starts. The list's distances and energies, per Np, are from rougher runs with fewer k-points, on the structure relaxed from parallel spins. With the two compared states relaxed and with the full k-points, this state lies 194 meV per Np below parallel spins. The list leaves out further states, from +231 up.", "In its magnetic order, a distortion strains the crystal by up to 0.3% and shifts atoms by up to 0.04 Å, which is averaged out in the structure that is given.", "The spins lie far apart for so large a coupling. So the final difference probably comes from a distortion or a state that only one of the orders reached.", "The ground state's Fermi level lies about 0.1 eV below a gap of about 1.1 eV, with 4 holes between them for every 48 atoms. r²SCAN puts the filled 5f levels of neptunium too high and the empty ones too low, which can close a gap."]}}